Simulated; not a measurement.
{"formula": "LiAu3", "space_group": "Pm-3m", "property": "optical response and colour of a metal", "method": {"name": "r²SCAN", "program": "dft", "known_error": "In our tests on 21 metals, its reflectance near 633 nm missed the measured one by 4 percentage points in the median, but by 19 to 28 in copper, TiN and AuAl₂, and in an earlier test by 38 in VN."}, "notes": ["The spectrum is that of independent particles, without local fields or spin–orbit coupling. The free electrons' damping isn't calculated, but taken as 0.1 eV. The transitions between bands are smeared by 0.1 eV, and their lifetimes, which would smooth peaks and dips, are left out.", "A reflectance is a flat surface's at normal incidence, and the colour is that of its mirror reflection in daylight. They and ε are means over polarisations. The film is free-standing and has that mean ε, and the sunlight is AM1.5G. The sphere is far smaller than the wavelength, and a value for a range is a mean over photon energy. The dip is the lowest clear local minimum from 390 to 750 nm, and its place is only rough.", "r²SCAN puts the filled d bands of Au too high, so any transitions from them begin too low, in a true metal by some tenths of an eV.", "The lowest plasmon is taken as the first energy at which ε₁ rises through zero with an ε₂ under 2, or under 5 if that zero is sharp."], "structure": {"cell": {"a": 4.024}, "sites": [["Li", "1a", 0, 0, 0], ["Au", "3c", 0, 0.5, 0.5]], "relaxed_in": "r²SCAN", "starting_structure": "a measured one from the Crystallography Open Database"}, "values": {"unscreened_plasma_energy_of_free_electrons_eV": 6.62, "lowest_plasmon_eV": null, "interband_onset_eV": null, "reflectance_percent": {"450 nm": 45, "550 nm": 70, "633 nm": 88, "650 nm": 89}, "permittivity_at_633_nm": {"ε1": -15, "ε2": 4.2}, "dip_in_reflectance": {"wavelength_nm": 480, "reflectance_percent": 44}, "interband_ε2": {"0.5 eV": 137, "0.75 eV": 80, "1 eV": 45, "1.25 eV": 20, "1.5 eV": 9.4, "2 eV": 3.5, "3 eV": 9.3, "5 eV": 4.7}, "plasmonic_quality_−ε1/ε2_at_633_nm": 3.5, "colour_CIELAB": {"L*": 87, "a*": 8, "b*": 24, "C*": 25}, "sunlight_absorbed_by_an_opaque_piece_percent": 22, "daylight_through_a_10_nm_film_percent": 53, "absorption_of_a_small_sphere_in_water_um2_per_um3": {"400 to 700 nm": 28, "700 to 1350 nm": 1.4}, "mean_interband_ε2_from_800_to_2500_nm": 51}, "ground_state": {"method": "r²SCAN", "program": "dft", "energy_above_hull_meV_per_atom": 0, "magnetic_order": "none"}, "notes_on_the_results": {"notes": ["The mean ε₁ first rises through zero at 7.56 eV, but with an ε₂ of 2.5 that is too damped to count as a plasmon. With such a loss a zero counts only if its width is under a fifth of its energy, and this one's width is 6.69 eV. The mean ε has no plasmon up to 20 eV.", "Up to 8 eV, the mean ε₂ of the transitions between bands has local peaks of 149 at 0.4 eV and 9.9 at 3.1 eV. It is already over 1 at 0.3 eV, the lowest energy that is looked at, so no onset is given.", "Between 0.5 and 5 eV, a small sphere of it in water absorbs with its most prominent peak at 2.40 eV, where its cross-section for each volume is 48 μm² per μm³ and ε is −4.3 + 5.2i. By 5 eV that cross-section has risen further, to 96. The sphere's plasmon needs ε₁ near −3.5 and a small ε₂."]}, "run_times": {"this_property": ["r²SCAN single point with independent-particle optics (4 atoms, 11×11×11 k-mesh, 21 empty bands): 83 s on 4 vCPUs (AMD EPYC)."]}}